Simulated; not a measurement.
{"fragment": "MoOI4", "formula": "MoOI4", "face": "tetragonal MoSi₂(110)", "about": "Part of a network of reactions for the thermal atomic layer deposition of MoSi2 on itself. The slab was cut from the crystal at rev-vdW-DF2's lattice (a = 3.215, c = 7.867 Å), and is 6.8 Å thick, with its lowest 50% of atoms held and Mo and Si outermost. In rev-vdW-DF2 its surface energy is 8% above that of the lowest face that was tried, (112), at chemical potentials midway between those of the film's equilibria with its two neighbouring solids. In rev-vdW-DF2's tests of this slab with Cl, CO and an adatom, a finer k-mesh than the energies' moved an energy of adsorption by up to 0.005 eV (0.2%), a wider cell (where the site was the same) by 0.007 eV (0.3%), and more held layers by 0.04 eV (2.1%), where the percentages are of those energies' mean size. The film is taken to be this form of the crystal, though it may grow in another, or be amorphous.", "method": "Plane-wave PAW DFT. rev-vdW-DF2 made the structures and vibrations, from starts that learned potentials proposed, and r²SCAN+rVV10, optB88-vdW and RPBE are single points on those structures. optB88-vdW is close kin to rev-vdW-DF2, so their agreement shows little, and RPBE has no dispersion, so it binds large fragments too weakly. A star marks what is adsorbed. Each fragment is alone in its cell on a clean face, where a film that grows is crowded and rough. Energies are electronic, with no zero-point energy unless they say so. The slab is Mo28Si56, with its lowest 42 atoms held, in a cell of 1.25 nm² by 25 Å, with a dipole correction. Its k-mesh is 2×2 shifted for structures and 3×3 for energies, which are extrapolated from a Gaussian smearing of 0.2 eV. Each energy had a search for lower electronic states. rev-vdW-DF2's also tested for a magnet, and the other methods have spin only where it found one. Free molecules and solids were relaxed in rev-vdW-DF2 too, in cells and meshes of their own, and each method has one cutoff for them and the slab. Atoms count as bonded within 1.22 times the sum of their covalent radii plus 0.1 Å, and hollows of different stacking aren't told apart. Wavenumbers are with the slab held still, so by the reduced mass the stretch of a bond to one of its atoms is too low, by up to about half where that atom is much the lighter.", "search": "The learned potential PET-MAD relaxed 112 starts, which were made by docking it at random sites. It then tried 96 changes to the lowest. Another learned potential relaxed 144 more starts. DFT relaxed 5 of the proposed structures.", "known_errors": ["Against 9 binding energies of H, O and small molecules on Ru, Rh and Ir, derived from measurements, the mean absolute error was 0.33 eV (29% of the mean size) in rev-vdW-DF2, 0.49 (43%) in r²SCAN+rVV10, 0.33 (29%) in optB88-vdW and 0.29 (25%) in RPBE. In rev-vdW-DF2, all of them were too strong. RPBE's error is mostly that of NH₃ and two alkanes, which it binds too weakly or not at all. In rev-vdW-DF2, 7 differences between them of over 0.2 eV (0.61 on average) were 25% off, and 100% had the right sign. So rev-vdW-DF2 missed our pass mark (0.2 eV and 25%, with differences under 50% off and 85% right in sign). Trends between faces are barely tested. No measured case had a halogen, a precursor or a large ligand, or was on Mo or a compound.", "In all 26 whole reactions that were checked against tabulated enthalpies (of metal halides, carbonyls and RuO₄), all four methods put the way from the gaseous precursor to the film too far uphill, by a mean 1.6 to 1.9 eV a molecule (47% to 57% of the mean size). Their spread doesn't show this error, and how it's shared among the steps is unknown.", "A random 75 early fragments were searched again, about three times as hard and from another seed. In rev-vdW-DF2 that found a state over 0.1 eV lower (3% of a mean formation energy) in 6 of them, by at most 0.8 eV. The larger ones among them had had about 50 to 65 starts on PET-MAD, where later ones have 112."], "first_starts_that_became_something_else_on_PET-MAD": {"MoOI3* + I*": 24, "MoI4* + O*": 6, "MoOI2* + 2 I*": 2}, "adsorption_energy_eV": {"reaction": "MoOI4(g) → MoOI4*", "rev-vdW-DF2": -6.52, "r²SCAN+rVV10": -6.81, "optB88-vdW": -6.41, "RPBE": -4.09, "range": "2.72 eV, 46% of their mean size (0.40 eV without RPBE)", "signs": "agree"}, "formation_energy_eV": {"reaction": "Mo(solid) + 4 HI(g) + H2O(g) → MoOI4* + 3 H2(g)", "rev-vdW-DF2": -7.49, "r²SCAN+rVV10": -7.71, "optB88-vdW": -7.74, "RPBE": -4.99, "range": "2.75 eV, 39% of their mean size (0.25 eV without RPBE)", "signs": "agree"}, "desorption": {"about": "Whole, by detailed balance with an ideal gas, assuming that every collision sticks with no barrier, on 15 sites a nm². It may react sooner. The adsorbate's atoms vibrate harmonically on a rigid slab, with imaginary modes and those under 50 cm⁻¹ raised to that, which understates the entropy of what is loosely bound.", "°C": [200, 300, 400], "rev-vdW-DF2_zero_point_change_on_adsorbing_eV": 0.03, "free_energy_of_adsorption_at_10_Pa_eV": {"rev-vdW-DF2": [-4.97, -4.66, -4.35], "r²SCAN+rVV10": [-5.26, -4.95, -4.64], "optB88-vdW": [-4.86, -4.54, -4.24], "RPBE": [-2.54, -2.23, -1.92]}, "log10_rate_constant_per_s": {"rev-vdW-DF2": [-49.4, -37.5, -29.1], "r²SCAN+rVV10": [-52.5, -40.1, -31.3], "optB88-vdW": [-48.2, -36.5, -28.3], "RPBE": [-23.5, -16.1, -10.9], "range": [29.0, 24.0, 20.4], "range_without_RPBE": [4.3, 3.6, 3.0]}}, "in_rev-vdW-DF2": {"bonded": "Mo to 2 Mo and 2 Si; I to 1 Mo and 1 Si; I to 1 Mo (×2); O to 1 Mo and 1 Si", "bonds_to_the_slab_Å": {"Mo1–Si(s)": [2.47, 2.56], "Mo1–Mo(s)": [2.75, 3.31], "I3–Mo(s)": [2.91], "I3–Si(s)": [2.94], "I4–Mo(s)": [2.79], "I5–Mo(s)": [2.85], "O6–Si(s)": [1.74], "O6–Mo(s)": [2.08]}, "own_bonds_Å": {"Mo1–I2": 2.73, "Mo1–I3": 3.03, "Mo1–I4": 2.85, "Mo1–I5": 2.95, "Mo1–O6": 2.17}, "bader_charge_e": -1.75, "bader_charges_e": {"Mo1": 0.82, "I2": -0.39, "I3": -0.27, "I4": -0.33, "I5": -0.26, "O6": -1.33}, "work_function_eV": {"clean": 4.45, "with_it": 5.21}, "d_band_centre_of_the_bonded_atoms_when_clean_eV": -0.11, "largest_move_of_a_slab_atom_Å": 0.3, "wavenumbers_cm-1": "32 42 48 54 68 78 83 90 104 114 118 118 173 188 241 358 455 526", "poses_and_their_eV_above_it_on_the_structures_mesh": [["Mo to 2 Mo and 2 Si; I to 1 Mo and 1 Si; I to 1 Mo (×2); O to 1 Mo and 1 Si", 0.0], ["Mo to 2 Mo and 2 Si; I to 1 Mo and 1 Si (×2); I to 1 Mo; O to 1 Mo", 0.09], ["Mo to 2 Mo and 2 Si; I to 1 Mo and 1 Si (×2); I to 1 Mo; O to 1 Mo", 0.17], ["Mo to 2 Mo and 2 Si; I to 1 Mo (×2); I to 1 Mo and 1 Si (×2)", 1.2]], "structure_Å": "Mo1 0.00 0.00 1.93; I2 -0.89 0.73 4.41; I3 1.94 2.25 2.55; I4 2.31 -1.42 2.78; I5 -1.32 -2.55 2.60; O6 -2.08 0.24 1.39; Si(s) -0.33 -1.31 -0.14; Si(s) 1.32 0.98 -0.03; Mo(s) 2.18 -1.55 -0.01; Mo(s) -1.21 1.47 -0.05; Mo(s) 3.02 2.87 -0.08; Mo(s) -2.10 -3.11 -0.09; Si(s) -2.99 -0.65 0.19"}, "run_times": ["a search for a fragment's poses with the learned potential PET-MAD (90 atoms): 816 s on 16 vCPUs (Intel Xeon).", "relaxations with a learned potential, and not DFT (90 atoms): 17 s on one shared H100.", "rev-vdW-DF2 relaxation of a slab, 6 runs (84 to 90 atoms): 23 to 335 s each on 16 vCPUs (AMD EPYC, Intel Xeon).", "rev-vdW-DF2 single point on a slab, with a search for lower electronic states, 4 runs (84 to 90 atoms): 23 to 488 s each on 16 vCPUs (AMD EPYC).", "r²SCAN+rVV10 single point on a slab, with a search for lower electronic states, 2 runs (84 to 90 atoms): 89 to 180 s each on 16 vCPUs (AMD EPYC).", "optB88-vdW single point on a slab, with a search for lower electronic states, 2 runs (84 to 90 atoms): 34 to 43 s each on 16 vCPUs (AMD EPYC).", "RPBE single point on a slab, with a search for lower electronic states, 2 runs (84 to 90 atoms): 37 to 53 s each on 16 vCPUs (AMD EPYC).", "rev-vdW-DF2 force constants of an adsorbate by finite differences in the DFT code (90 atoms): 1,323 s on 16 vCPUs (Intel Xeon)."]}